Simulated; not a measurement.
{"formula": "C12H12MnN10O2S2", "space_group": "P2_1/c", "property": "electric field gradients and quadrupole couplings", "method": {"name": "r²SCAN+rVV10", "program": "dft", "known_error": "In our tests on 74 crystals, none a known magnet or with a U, 83 quadrupole couplings lay typically 10% from the measured ones, but small ones can be far off, and in four salts with nearly degenerate d orbitals Fe's Mössbauer splittings were mostly 1.6 to 3 times too large."}, "notes": ["The gradients are for atoms at rest. Vzz is the tensor's principal value of largest size. A coupling is the size of eQVzz/h, for the isotope's tabulated quadrupole moment Q (Stone, IAEA, INDC(NDS)-0833, 2021). A site's number counts its element's sites in the structure's order.", "The gradients are those of the magnetic state, whose order, uneven filling of the orbitals or slight distortion can give a site a gradient or an asymmetry that the structure's symmetry forbids. Where it makes a site's atoms differ, the largest is given. An NQR line leaves out the hyperfine field of that order, which would split it.", "Our tests had no ²H, and no ¹⁴N in a molecule. Where water or a CH₃, NH₃ or NH₄ group turns, a measured coupling is an average, and can be far smaller.", "The remaining notes are on the crystal's structure and ground state.", "Without a U, the gap in r²SCAN+rVV10 of a compound with moments on an open d shell can be several times too narrow.", "r²SCAN+rVV10 can choose the wrong magnetic order, or give one to a crystal that really has none."], "caution": "Some of these results are doubtful; see the notes after them.", "values": {"sites": {"Mn": {"Vzz_1e21_V_per_m2": -2.66, "asymmetry": 0.75, "Vzz_axis": "towards a neighbouring N", "isotope": "55Mn", "quadrupole_coupling_size_MHz": 21.3, "highest_NQR_line_MHz": 5.86}, "C1": {"Vzz_1e21_V_per_m2": -2.87, "asymmetry": 0.79}, "C2": {"Vzz_1e21_V_per_m2": -1.9, "asymmetry": 0.19}, "C3": {"Vzz_1e21_V_per_m2": -3.64, "asymmetry": 0.47}, "C4": {"Vzz_1e21_V_per_m2": -3.33, "asymmetry": 0.04}, "C5": {"Vzz_1e21_V_per_m2": 2.58, "asymmetry": 0.26}, "C6": {"Vzz_1e21_V_per_m2": 3.83, "asymmetry": 0.63}, "O": {"Vzz_1e21_V_per_m2": -13.7, "asymmetry": 0.76, "isotope": "17O", "quadrupole_coupling_size_MHz": 8.5, "highest_NQR_line_MHz": 2.34}, "N1": {"Vzz_1e21_V_per_m2": -5.56, "asymmetry": 0.6, "isotope": "14N", "quadrupole_coupling_size_MHz": 2.75, "highest_NQR_line_MHz": 2.48}, "N2": {"Vzz_1e21_V_per_m2": 8.96, "asymmetry": 0.72, "isotope": "14N", "quadrupole_coupling_size_MHz": 4.43, "highest_NQR_line_MHz": 4.12}, "N3": {"Vzz_1e21_V_per_m2": -4.27, "asymmetry": 0.95, "isotope": "14N", "quadrupole_coupling_size_MHz": 2.11, "highest_NQR_line_MHz": 2.09}, "N4": {"Vzz_1e21_V_per_m2": -3.24, "asymmetry": 0.04, "isotope": "14N", "quadrupole_coupling_size_MHz": 1.6, "highest_NQR_line_MHz": 1.22}, "N5": {"Vzz_1e21_V_per_m2": -8.36, "asymmetry": 0.02, "isotope": "14N", "quadrupole_coupling_size_MHz": 4.13, "highest_NQR_line_MHz": 3.13}, "H1": {"Vzz_1e21_V_per_m2": 3.47, "asymmetry": 0.15, "isotope": "2H", "quadrupole_coupling_size_MHz": 0.24, "highest_NQR_line_MHz": 0.189}, "H2": {"Vzz_1e21_V_per_m2": 2.72, "asymmetry": 0.07, "isotope": "2H", "quadrupole_coupling_size_MHz": 0.188, "highest_NQR_line_MHz": 0.144}, "H3": {"Vzz_1e21_V_per_m2": 2.78, "asymmetry": 0.07, "isotope": "2H", "quadrupole_coupling_size_MHz": 0.192, "highest_NQR_line_MHz": 0.148}, "H4": {"Vzz_1e21_V_per_m2": 3.69, "asymmetry": 0.13, "isotope": "2H", "quadrupole_coupling_size_MHz": 0.255, "highest_NQR_line_MHz": 0.2}, "H5": {"Vzz_1e21_V_per_m2": 2.89, "asymmetry": 0.06, "isotope": "2H", "quadrupole_coupling_size_MHz": 0.2, "highest_NQR_line_MHz": 0.153}, "H6": {"Vzz_1e21_V_per_m2": 2.71, "asymmetry": 0.06, "isotope": "2H", "quadrupole_coupling_size_MHz": 0.188, "highest_NQR_line_MHz": 0.143}, "S": {"Vzz_1e21_V_per_m2": 21.2, "asymmetry": 0.05, "isotope": "33S", "quadrupole_coupling_size_MHz": 35.6, "highest_NQR_line_MHz": 17.8}}}, "structure": {"cell": {"a": 8.078, "b": 12.871, "c": 9.707, "beta": 121.21}, "sites": [["Mn", "2a", 0, 0, 0], ["C", "4e", 0.0973, 0.1457, 0.7821], ["C", "4e", 0.129, 0.5448, 0.8749], ["C", "4e", 0.1851, 0.6114, 0.1252], ["C", "4e", 0.3212, 0.6649, 0.5171], ["C", "4e", 0.3302, 0.5395, 0.1988], ["C", "4e", 0.3658, 0.0285, 0.6036], ["O", "4e", 0.2102, 0.1218, 0.148], ["N", "4e", 0.0116, 0.5664, 0.7186], ["N", "4e", 0.0601, 0.1766, 0.6382], ["N", "4e", 0.0845, 0.6118, 0.9626], ["N", "4e", 0.2354, 0.6004, 0.5412], ["N", "4e", 0.2673, 0.0268, 0.4438], ["H", "4e", 0.1586, 0.1923, 0.1352], ["H", "4e", 0.2119, 0.181, 0.8912], ["H", "4e", 0.1483, 0.6691, 0.1862], ["H", "4e", 0.2703, 0.1061, 0.2625], ["H", "4e", 0.419, 0.5368, 0.3286], ["H", "4e", 0.4807, 0.0855, 0.6619], ["S", "4e", 0.4372, 0.7528, 0.4805]], "relaxed_in": "r²SCAN+rVV10", "starting_structure": "a measured one from the Crystallography Open Database"}, "ground_state": {"method": "r²SCAN+rVV10", "program": "dft", "energy_above_hull_meV_per_atom": 224, "magnetic_order": "antiferromagnetic", "kind_of_order_is_decided_in_this_method": false}, "notes_on_the_results": {"notes": ["By Löwdin's projections, Mn's d orbitals hold 5.21 electrons, and dxy + dx²−y² − (dxz + dyz)/2 − dz² is −0.01, with z along the axis of Vzz. These counts move charge from anions to cations, so they compare only between sites with like neighbours, and to about 0.03 electron. A positive imbalance makes Vzz more positive, but uneven p orbitals, which aren't counted, often outweigh it.", "Where the asymmetry is near 1, Vzz's sign and axis say little.", "The remaining notes are on the crystal's structure and ground state.", "Its volume ends 7% smaller and its cell's a ends 7% shorter than in the measured structure from which it began. The calculation leaves out thermal and zero-point expansion.", "The magnetic order is undecided, since the lowest states are too close to rank with confidence. The spins lie 8.1 Å or more apart and hardly couple, so they would be paramagnetic at all but the lowest temperatures."]}, "run_times": {"this_property": ["r²SCAN+rVV10 single point with electric field gradients (78 atoms, 48 k-points, spin-polarised): 3.7 min on 16 vCPUs (Intel Xeon).", "r²SCAN+rVV10 single point (78 atoms, 48 k-points, spin-polarised): 3.7 min on 16 vCPUs (Intel Xeon).", "Together these used 2.0 vCPU-hours."]}}